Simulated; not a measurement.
{"formula": "Sr5Rh14B10", "space_group": "Fmmm", "property": "surface energy and work function", "of": {"face": "(1 1 5)", "termination": "Sr, with 3 B at 0.54 Å beneath it as cut"}, "method": {"name": "r²SCAN on a slab", "program": "dft", "known_error": "In our r²SCAN tests, work functions were 0.2 eV too low on average and up to 0.7 (37 faces of 16 crystals), and five elements' mean surface energies within 21% of measurement; compounds' are untested."}, "notes": ["The surface stress is rough: in our test on one face of a metal, it went from 0.8 to 1.9 N/m with the mesh and the thickness.", "The cut parts a slightly buckled plane of atoms, and a face that ends in the whole plane can have very different values.", "The slab is bare and stoichiometric. A learned potential (PET-OMat) chose its cut and starting positions, from which r²SCAN relaxed it. A reconstruction may have been missed, and no other thickness was tried."], "caution": "Some of these results are doubtful; see the notes after them.", "structure": {"cell": {"a": 5.607, "b": 9.872, "c": 28.833}, "sites": [["Sr", "4a", 0, 0, 0], ["Sr", "8i", 0, 0, 0.1044], ["Sr", "8i", 0, 0, 0.2111], ["Rh", "8f", 0.25, 0.25, 0.25], ["Rh", "8i", 0, 0, 0.3474], ["Rh", "8i", 0, 0, 0.4495], ["Rh", "16j", 0.25, 0.25, 0.0507], ["Rh", "16j", 0.25, 0.25, 0.1515], ["B", "8h", 0, 0.3339, 0], ["B", "16m", 0, 0.1653, 0.3989], ["B", "16m", 0, 0.1659, 0.2983]], "relaxed_in": "r²SCAN", "starting_structure": "a measured one from the Crystallography Open Database", "slab": {"atoms": 87, "thickness_A": 11.2, "surface_cell": {"a": 5.68, "b": 18.92, "gamma": 86.2}}}, "values": {"surface_energy_J_per_m2": 1.61, "work_function_eV": 3.12, "tensile_surface_stress_averaged_over_directions_N_per_m": 1.4, "outer_atoms_move_out_from_slab_middle_A": {"Sr": 0.2}}, "ground_state": {"method": "r²SCAN", "program": "dft", "energy_above_hull_meV_per_atom": 0, "magnetic_order": "none"}, "notes_on_the_results": {"notes": ["Those differ slightly, which adds to the error of any difference between the runs, and can by itself fail a check.", "Relaxing moves Sr atoms by up to 1.4 Å, so the values are of a face that has rearranged, and may no longer end as it was cut.", "The cut breaks 20.5 Sr–Rh (3.05 to 3.32 Å), 14.0 Rh–Rh (2.80 to 2.93 Å), 13.1 Rh–B (2.14 to 2.19 Å), 11.2 Sr–B (3.00 to 3.26 Å) and 2.8 Sr–Sr (3.01 to 3.59 Å) bonds per nm², besides 1.9 Sr–B (3.31 Å) contacts, for the two new faces together."]}, "run_times": {"this_property": ["The learned potential PET-OMat, first guess at the structure, which DFT may not use (29 atoms): 12 s on 4 vCPUs (AMD EPYC).", "The learned potential PET-OMat, screening and relaxations of candidate slabs, 4 runs: from 74 s (at most 112 atoms, 1 face) to 4.5 min (at most 112 atoms, 8 faces) on 16 vCPUs (AMD EPYC), summing to 11 min.", "r²SCAN relaxation in a fixed cell, 3 runs (cell with vacuum): from 97 s (58 atoms, 28 k-points, 5 steps) to 5.2 min (87 atoms, 21 k-points, 5 steps) on 16 vCPUs, summing to 8.8 min.", "r²SCAN single point, 7 runs: from 57 s (58 atoms, 60 k-points, cell with vacuum) to 9.7 min (87 atoms, 40 k-points, cell with vacuum) on 16 vCPUs, summing to 26 min.", "r²SCAN relaxation in a fixed cell (29 atoms, 49 k-points, cell with vacuum, 5 steps): 6.0 min on 16 vCPUs (Intel Xeon).", "r²SCAN single point (29 atoms, 100 k-points, cell with vacuum): 1.9 min on 16 vCPUs (Intel Xeon).", "Together these used 14 vCPU-hours.", "These runs were for 4 cuts of its faces together."]}}